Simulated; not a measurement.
{"formula": "CrB2", "space_group": "P6/mmm", "property": "the elastic constants, and the bulk, shear and Young's moduli", "method": {"name": "small strains, starting from the crystal as relaxed in r²SCAN", "program": "our DFT code", "run_in": "r²SCAN", "as_run": ["Our DFT code strained the relaxed crystal, in r²SCAN."], "in_general": "The cell is strained slightly along each independent direction, its atoms are relaxed, and the elastic constants are read from the stresses, in the ground state's own method and magnetic order. The moduli are Hill's means for a dense polycrystal at 0 K. They say how a perfect crystal gives at first, and nothing of when it yields or breaks. Our DFT code, VASP or ABINIT gives the forces and stresses, and our own scripts fit the constants to them. Outside our DFT code they also relax the atoms, and they correct VASP's stress for its cutoff."}, "notes": ["Our DFT code strained the relaxed crystal, in r²SCAN."], "values": {"bulk_modulus_in_GPa": 228, "shear_modulus_in_GPa": 198, "Young's_modulus_in_GPa": 461}, "structure": {"cell": {"a": 2.964, "c": 3.082}, "sites": [["Cr", "1a", 0, 0, 0], ["B", "2d", "1/3", "2/3", 0.5]], "relaxed_in": "r²SCAN", "starting_structure": "a measured one from the Crystallography Open Database"}, "notes_on_the_results": {"notes": ["Elastic constants in GPa (atoms relaxed under strains of about 2%, x along a and y in the plane of a and b, averaged over magnetic domains): C₁₁ = 618, C₁₂ = 90.9, C₁₃ = 68.6, C₃₃ = 402, C₄₄ = 147.", "A polycrystal, by Hill's mean: bulk modulus 228 GPa, shear modulus 198 GPa, Young's modulus 461 GPa, Poisson's ratio 0.16."]}, "run_times": {"this_calculation": ["Our DFT code, r²SCAN relaxation in a fixed cell for the elastic constants, 7 runs (6 atoms, 6,578 k-points, spin-polarised): from 79 s (3 steps) to 2.9 min (4 steps) on 16 vCPUs (AMD EPYC), summing to 15 min."]}}